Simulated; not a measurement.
{"formula": "Ni3Pt13", "space_group": "Amm2", "property": "relaxed structure and formation energy", "method": {"name": "r²SCAN", "program": "dft", "known_error": "On magnetic metals in our tests, it missed measured formation enthalpies by 0.08 eV per atom and volumes by 2% on average. Its competing phases and elements may have used any of our builds. Put on one zero, their energies agreed within 0.13 meV per atom in nine of ten, but about one magnetic run in fifty ended in another state."}, "notes": ["A learned potential took the relaxation's first steps, and DFT finished it. No distortion of lower symmetry was looked for, except any that an order of spins or orbitals brings, so the crystal may be unstable against one.", "The values with spin–orbit coupling rest on a further run, with no atom moved and the spins started along c. All the others leave it out.", "The hull is built from a list of measured and predicted phases of these elements, in the same method. Most of those were relaxed by a learned potential and then loosely by DFT, which in a few left the potential's cell as it was.", "In our tests the cohesive energies of 22 transition metals missed by 0.4 eV per atom on average, and a compound carries its elements' errors in proportion.", "The states at the Fermi level are averaged over about 0.1 eV.", "A label such as Ni1 counts that element's sites, in the structure's order.", "The formation energy is relative to ferromagnetic fcc Ni and fcc Pt.", "Our list of phases has no other structure of this formula, so none was compared.", "r²SCAN can give a metal moments that are too large, or that the real one lacks, and can choose the wrong order."], "values": {"formation_energy_eV_per_atom": -0.056, "energy_above_hull_meV_per_atom": 23, "cohesive_energy_eV_per_atom": 5.54, "band_gap_eV": 0.0, "states_at_fermi_level_per_eV_per_atom": 1.11, "unenhanced_sommerfeld_coefficient_mJ_per_K2_per_mol_of_atoms": 2.61, "density_g_per_cm3": 19.24, "volume_Å3_per_atom": 14.63, "magnetic_order": "ferromagnetic", "kind_of_order_is_decided_in_this_method": true, "net_moment_μB_per_formula_unit": 6.86, "formation_energy_with_spin_orbit_eV_per_atom": -0.048, "band_gap_with_spin_orbit_eV": 0.0, "states_at_fermi_level_with_spin_orbit_per_eV_per_atom": 1.13, "dimensions_of_bonding": 3, "is_polar": true, "nearest_neighbours_Å": {"Ni–Pt": 2.68, "Pt–Pt": 2.68}, "neighbours": {"Ni1": "10 Pt (2 at 2.68, 6 at 2.70 and 2 at 2.81 Å) and 2 Ni at 2.74 Å [cuboctahedron]", "Ni2": "11 Pt at 2.69 to 2.77 Å and 1 Ni at 2.74 Å [cuboctahedron]", "Pt1, Pt2, Pt3 and Pt6": "10 Pt at 2.68 to 2.82 Å and 2 Ni at 2.69 to 2.74 Å [cuboctahedron]", "Pt4": "1 Ni at 2.70 Å and 11 Pt at 2.72 to 2.81 Å [cuboctahedron]", "Pt5": "8 Pt at 2.68 to 2.82 Å and 4 Ni (1 at 2.68, 2 at 2.70 and 1 at 2.81 Å) [cuboctahedron]", "Pt7": "9 Pt at 2.69 to 2.79 Å and 3 Ni (1 at 2.70, 1 at 2.72 and 1 at 2.77 Å) [cuboctahedron]"}, "lowest_mixture_of_other_formulas": [{"formula": "NiPt5", "space_group": "Cmmm", "share_of_atoms": 0.625, "formation_energy_eV_per_atom": -0.07, "structure_is_from": "Alexandria"}, {"formula": "Ni2Pt7", "space_group": "P-31m", "share_of_atoms": 0.375, "formation_energy_eV_per_atom": -0.093, "structure_is_from": "Alexandria"}], "energy_above_that_mixture_meV_per_atom": 23}, "structure": {"cell": {"a": 7.758, "b": 7.778, "c": 7.756}, "sites": [["Ni", "2a", 0, 0, 0], ["Ni", "4c", 0.2497, 0, 0.2507], ["Pt", "2a", 0, 0, 0.4912], ["Pt", "2b", 0.5, 0, 0.0093], ["Pt", "2b", 0.5, 0, 0.4981], ["Pt", "4c", 0.2445, 0, 0.752], ["Pt", "4d", 0, 0.242, 0.246], ["Pt", "4e", 0.5, 0.248, 0.2526], ["Pt", "8f", 0.2455, 0.2457, 0.001]], "relaxed_in": "r²SCAN", "before_relaxation": {"source": "a calculated one from the Alexandria database", "space_group": "Amm2", "cell": {"a": 7.712, "b": 7.867, "c": 7.894}, "sites": [["Ni", "2a", 0, 0, 0], ["Ni", "4c", 0.2489, 0, 0.2485], ["Pt", "2a", 0, 0, 0.4945], ["Pt", "2b", 0.5, 0, 0.0041], ["Pt", "2b", 0.5, 0, 0.4958], ["Pt", "4c", 0.2441, 0, 0.752], ["Pt", "4d", 0, 0.2399, 0.2463], ["Pt", "4e", 0.5, 0.2461, 0.2502], ["Pt", "8f", 0.2458, 0.2464, 0]]}}, "notes_on_the_results": {"notes": ["The relaxed crystal is itself among the listed phases, one from Alexandria."]}, "run_times": {"relaxation_and_ground_state": ["The learned potential PET-OMat, first guess at the structure, which DFT may not use (16 atoms): 8 s on 4 vCPUs (Intel Xeon).", "r²SCAN single point, 6 runs: from 22 s (16 atoms, 36 k-points, spin-polarised) to 4.2 min (16 atoms, 480 k-points, spin-polarised) on 4 vCPUs, summing to 10 min.", "r²SCAN single point, 13 runs (spin-polarised): from 20 s (16 atoms, 150 k-points, light settings) to 7.4 min (64 atoms, 120 k-points) on 16 vCPUs, summing to 30 min.", "r²SCAN single point (32 atoms, 240 k-points, spin-polarised): 9 s on one H100 GPU.", "r²SCAN relaxation, 5 runs (spin-polarised): from 1.8 min (16 atoms, 480 k-points, 4 steps) to 6.8 min (64 atoms, 120 k-points, 4 steps) on 16 vCPUs (AMD EPYC), summing to 20 min.", "r²SCAN relaxation (64 atoms, 48 k-points, spin-polarised, 7 steps): 17 s on one H100 GPU.", "r²SCAN single point, 2 runs (spin-polarised, light settings): 71 s (16 atoms, 150 k-points) and 93 s (32 atoms, 75 k-points) on 16 vCPUs (AMD EPYC).", "r²SCAN single point, 2 runs (32 atoms, 96 k-points, spin-polarised, light settings): 3.9 to 11 min each on 4 vCPUs (AMD EPYC).", "r²SCAN single point with band energies (16 atoms, 480 k-points, bands at 154 k-points, spin-polarised): 78 s on 16 vCPUs (AMD EPYC).", "r²SCAN single point with density of states (16 atoms, 108 k-points, 864-point k-mesh for the density of states, spin-polarised): 85 s on 16 vCPUs (AMD EPYC).", "r²SCAN+SOC single point with density of states (16 atoms, 108 k-points, 864-point k-mesh for the density of states): 15 min on 16 vCPUs (AMD EPYC).", "Together these used 21 vCPU-hours and 25 s of an H100."]}}